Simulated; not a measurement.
{"fragment": "SiH4", "formula": "SiH4", "covered_by": "F*, 9 in the cell, or 5.7 a nm²", "face": "IrSi(011)", "about": "Part of a network of reactions for the thermal atomic layer deposition of IrSi on itself. The slab was cut from the crystal at rev-vdW-DF2's lattice (a = 5.556, b = 3.295, c = 6.265 Å), and is 7.4 Å thick, with its lowest 50% of atoms held and Si outermost. In rev-vdW-DF2 it had the lowest surface energy, by only 1 to 3%, of 38 endings of 9 low-index faces that aren't polar, each in its smallest cell, at chemical potentials midway between those of the film's equilibria with its two neighbouring solids. In rev-vdW-DF2's tests of this slab with Cl, CO and an adatom, a finer k-mesh than the energies' moved an energy of adsorption by up to 0.03 eV (1.6%), and more held layers by 0.07 eV (4.1%), where the percentages are of those energies' mean size.", "method": "Plane-wave PAW DFT in our DFT code. rev-vdW-DF2 made the structures and vibrations, from starts that learned potentials proposed, and r²SCAN+rVV10, optB88-vdW and RPBE are single points on those structures. optB88-vdW is close kin to rev-vdW-DF2, so their agreement shows little. RPBE has no dispersion, so it binds large fragments too weakly, to the slab and to each other. A star marks what is adsorbed. Energies are electronic, with no zero-point energy unless they say so. PET-MAD ran with D3 dispersion. The slab is Ir48Si48, with its lowest 48 atoms held, in a cell of 1.57 nm² by 25 Å, with a dipole correction. Its k-mesh is 2×2 shifted for structures and 2×2 shifted for energies, which are extrapolated from a Gaussian smearing of 0.2 eV. Each energy had a search for lower electronic states. rev-vdW-DF2's also tested for a magnet, and the other methods have spin only where it found one. In a bond or a structure the slab's atoms are marked (s) and the layer's (l), and z is from the slab's highest atom under the layer alone. Atoms count as bonded within 1.22 times the sum of their covalent radii plus 0.1 Å, and hollows of different stacking aren't told apart. Wavenumbers are with the slab held still, so by the reduced mass the stretch of a bond to one of its atoms is too low, by up to about half where that atom is much the lighter. The layer is held still too, so the stretch of a heavy atom's bond to one of its light atoms can be several times too low. The layer's copies are spectators, and whatever the equation names is added to them. Every structure has that same count, which stay whole on the slab but are arranged anew, and its energy is taken against the layer alone, as its own search arranged it, which needn't be the lowest way. What is added can squeeze the spectators into the rest of a small cell, which can cost more than on a wide face at this coverage. Only a metal atom that is added, bare or in a complex, may bond to spectators, and not if one of its ligands is their like. Any other bond to one counts as another species, and so as another step. Whether such a layer would form, or last at a process's temperature, isn't tested here.", "the_layer_alone_in_rev-vdW-DF2": {"copies_by_their_bonds": {"F to 1 Si": 9}, "it_rebuilds_the_face": "It moves atoms of the slab by up to about 1.0 Å."}, "known_errors": ["Against 9 binding energies of H, O and small molecules on Ru, Rh and Ir, derived from measurements, the mean absolute error was 0.33 eV (29% of the mean size) in rev-vdW-DF2, 0.49 (43%) in r²SCAN+rVV10, 0.33 (29%) in optB88-vdW and 0.29 (25%) in RPBE. In rev-vdW-DF2, all of them were too strong. RPBE's error is mostly that of NH₃ and two alkanes, which it binds too weakly or not at all. In rev-vdW-DF2, 7 differences between them of over 0.2 eV (0.61 on average) were 25% off, and 100% had the right sign. So rev-vdW-DF2 missed our pass mark (0.2 eV and 25%, with differences under 50% off and 85% right in sign). Trends between faces are barely tested. No measured case had a halogen, a precursor or a large ligand, or was on Mo or a compound.", "That check is of clean faces. Among spectators only two values were checked, water's binding among O on Ru and CO's barrier to burning among O on Rh (with 0.44 of a layer, against the measured 0.5), and the mean absolute error was 0.18 eV (20% of the mean size) in rev-vdW-DF2, 0.33 (37%) in r²SCAN+rVV10, 0.18 (21%) in optB88-vdW and 0.27 (30%) in RPBE. These are too few for a pass.", "A lower arrangement may exist. A fragment that is no step's reactant has seldom had such a start.", "Of 161 random states and tops on covered faces, a search twice as long from another seed found one lower by over 0.1 eV for 29 (18%), by 1.12 eV at most, and only a higher one for 25. It found one for 1 of the 2 that had none.", "In 14 random cases with no spin in the narrower cells, VASP's r²SCAN+rVV10 gave the saddles' heights over their two ends within 0.008 eV of this program's on average (1.0% of their mean size), and 0.04 eV at worst."], "search": "The learned potential PET-MAD relaxed 112 starts, and then 96 changes to the lowest. The starts brought the free molecule down onto the layer or into a hole in it, or took its poses from the clean face, so a lower form may lie behind a barrier. Some were set aside, as a spectator rose out of contact with the slab (13 starts); it broke up (9 starts). Another learned potential relaxed the lowest again. DFT relaxed 5 of the proposed structures.", "reaction": "SiH4(g) → SiH4*", "its_energy_eV": {"covered": {"rev-vdW-DF2": -0.53, "r²SCAN+rVV10": -0.59, "optB88-vdW": -0.58, "RPBE": 0.07, "range": "0.66 eV, 149% of their mean size (0.06 eV without RPBE)", "signs": "differ, but only by RPBE's"}}, "entrance": "PET-MAD pressed the molecule through the layer onto the slab and lifted it off in several ways, and DFT relaxed only the highest point of the lowest one or two, with the height of its centre held and springs that keep its bonds from stretching far, which can raise it. A point whose layer then moved by over 0.8 Å is passed over, so the easiest way in may be lower. It lay 4.2 Å from the slab, and at -0.12 eV against the free molecule in rev-vdW-DF2. So no clear barrier over the gas was seen, but the potential may hide one further in. The layer moved by up to 0.3 Å in that relaxation, so a point further in may lie higher.", "in_rev-vdW-DF2": {"bonded": "H to 1 Ir", "bonds_to_the_slab_Å": {"H5–Ir(s)": [1.88]}, "own_bonds_Å": {"Si1–H2": 1.48, "Si1–H3": 1.49, "Si1–H4": 1.48, "Si1–H5": 1.57}, "bader_charge_e": 0.18, "bader_charges_e": {"Si1": 2.59, "H2": -0.62, "H3": -0.62, "H4": -0.62, "H5": -0.55}, "work_function_eV": {"the_layer_alone": 6.74, "with_it": 6.28}, "wavenumbers_cm-1": "57 95 154 199 239 277 755 764 819 905 922 1828 2190 2220 2240", "to_the_nearest_spectators_Å": ["Si1–F(l) 3.17", "Si1–F(l) 3.21", "H3–F(l) 3.26"], "structure_Å": "Si1 0.00 0.00 2.14; H2 1.28 -0.28 2.83; H3 -0.49 1.38 2.37; H4 -1.03 -1.05 2.36; H5 0.29 -0.05 0.60; Ir(s) 0.92 -0.16 -1.17; F(l) -2.94 0.59 1.13; F(l) 1.82 -2.47 1.21; F(l) -1.84 4.09 1.15"}, "notes": ["So that value says nothing of the layer's effect, and isn't given."], "doubts": ["Some of these results are doubtful; see the notes after them."], "notes_on_the_results": {"doubts": ["SiH4*, with the layer, moves an atom of the slab by about 0.95 Å, so it doesn't simply lie on the face as that was cut.", "In rev-vdW-DF2 4 of 5 starts of SiH4* didn't stay as they were. The lowest of those became SiH3* + H*, 1.61 eV below the given state, which may be short-lived.", "On PET-MAD 22 of 112 starts of SiH4* broke up, so it may split where it reaches the slab, as most of those starts put it in a ready hole in the layer. Its state is only the lowest that stayed whole."]}, "run_times": ["a search for a fragment's layers with the learned potential PET-MAD (120 atoms): 2,787 s on 16 vCPUs (AMD EPYC).", "anneals by molecular dynamics, and relaxations with a learned potential, and not DFT (105 atoms): 103 s on one shared H100.", "relaxations with a learned potential, and not DFT, 2 runs (105 to 110 atoms): 2 to 3 s each on one shared H100.", "rev-vdW-DF2 relaxation of a slab in our DFT code, 9 runs (105 to 110 atoms): 130 to 517 s each on 16 vCPUs (AMD EPYC, Intel Xeon).", "rev-vdW-DF2 single point on a slab in our DFT code, with a search for lower electronic states, 7 runs (105 to 110 atoms): 31 to 646 s each on 16 vCPUs (AMD EPYC, Intel Xeon).", "a search for a fragment's poses with the learned potential PET-MAD (101 atoms): 160 s on 16 vCPUs (AMD EPYC).", "a search for a fragment's poses among spectators with the learned potential PET-MAD (110 atoms): 1,289 s on 16 vCPUs (Intel Xeon).", "r²SCAN+rVV10 single point on a slab in our DFT code, with a search for lower electronic states, 4 runs (105 to 110 atoms): 157 to 229 s each on 16 vCPUs (AMD EPYC, Intel Xeon).", "optB88-vdW single point on a slab in our DFT code, with a search for lower electronic states, 4 runs (105 to 110 atoms): 52 to 80 s each on 16 vCPUs (AMD EPYC, Intel Xeon).", "RPBE single point on a slab in our DFT code, with a search for lower electronic states, 4 runs (105 to 110 atoms): 35 to 66 s each on 16 vCPUs (AMD EPYC, Intel Xeon).", "rev-vdW-DF2 force constants of an adsorbate by finite differences in our DFT code (110 atoms): 702 s on 16 vCPUs (Intel Xeon).", "rev-vdW-DF2 relaxation with a molecule's height held in our DFT code, with the learned potential PET-MAD choosing the steps, 2 runs (110 atoms): 188 to 267 s each on 16 vCPUs (AMD EPYC, Intel Xeon)."]}